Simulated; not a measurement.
{"material": "A free film of brookite (Pbca) TiO2 with (001) faces, 6 layers of cations thick, at +2% biaxial strain, bare", "series": ["A free film of brookite (Pbca) TiO2 with (001) faces, 6 layers of cations thick, bare. What changes is the strain."], "method": "Plane-wave PAW DFT in VASP 6.6.1, with static nuclei and a 600 eV cutoff, on a neutral periodic film of Ti24O48 with 14 Å of vacuum and a dipole correction. It was cut from the crystal's r²SCAN+rVV10 structure (indexed on a cell of 9.167, 5.441 and 5.123 Å at 90.0°, 90.0° and 90.0°), with a face of 5.550 × 9.350 Å at 90.0°. Energies are on a 2×1 k-mesh that is shifted off Γ. Levels are on a 2×2 one with Γ, which can miss a band's edge, and so are HSE06's energies, as differences from r²SCAN+rVV10's. One-shot HSE06 is HSE06's energy and levels on r²SCAN+rVV10's orbitals, without self-consistency. There is no vibrational energy, substrate or electrode. The learned potential PET-MAD, with an electrostatic term of ours, relaxed 622 arrangements of a face on 2 cuts of the crystal, with the inside held, and then 33 whole films. It also relaxed 6 starts made from the forms that like films take at another thickness or strain, in a smaller cell or in a like compound. With steps from PET-MAD, r²SCAN+rVV10 relaxed 5 structures, and this is the lowest that keeps the phase. The others ended +0.79, +0.79, +0.79 and +1.07 eV from it. No larger cell was searched, and no other phase unless this film or a like one fell into it. Every atom was free, with no symmetry. The other functionals' values are single points on that structure and on its crystal's. Quantum ESPRESSO's are from its version 7.5, on PseudoDojo's norm-conserving files at 90 Ry. By our own marks, a film keeps its phase if at most a twentieth of its middle layers' bonds break, as few are new, and as vectors they lie within 0.35 Å of the crystal's on average. A bond that moves by over 1.2 Å counts as broken.", "known_errors": ["r²SCAN+rVV10's bare surface energies, as means over Wulff shapes, against 17 measured on oxides, nearly all by calorimetry on powders: 28% off on average (our mark is 25%), and 7 are too large in size; the changes between them are 79% off (mark 50%), and 37 of 49 go the right way. This missed our marks. The measurements disagree too: monoclinic ZrO2 has 3.45 J/m² by its heat of solution (Radha et al., 2009), and 1.93 by that of adsorbing water (Drazin and Castro, 2015).", "r²SCAN+rVV10's shifts of the outer atoms, against 18 from diffraction on TiO2, Al2O3, MgO and ZnO: 64% off on average (our mark is 40%), and 12 are too large in size; 16 of 18 have the right sign. This missed our marks.", "The crystals' ionisation energies in HSE06, one-shot or self-consistent, against 9 from photoemission on oxides and GaN: 7% off on average (our mark is 10%), and 3 are too large in size; the changes between them are 71% off (mark 50%), and 24 of 27 go the right way. This missed our marks.", "A search with twice the effort, from another seed, found a lower form, by over 0.02 J/m², in 0 of 40 bare films that keep their phase. The largest gain was 0.00 J/m², or 0% of their mean surface energy.", "The records give the forms so found, but a film with no such start may have missed as much.", "In PBEsol, Quantum ESPRESSO's energies for each area differ from VASP's by 1.1% on average, in 82 of our bare films.", "On average over the 83 of our bare TiO2 films that had both, one-shot HSE06 differs from self-consistent HSE06 by 1.2% in the energy for each area, -0.04 eV (-0.4%) in the ionisation energy and +0.40 eV (+10.1%) in the gap.", "All these functionals put the anatase, brookite and α-PbO₂-type crystals under rutile, but calorimetry has the first two 27 and 7 meV per cation over it (Ranade et al., 2002), so comparisons of TiO2's phases are biased against rutile."], "thickness_at_the_crystal's_density_nm": 1.51, "r²SCAN+rVV10_phase": "Of the 72 bonds that its middle has as cut, it has broken 0, and it has made 0 new. As vectors they lie 0.10 Å from the crystal's. The coordination there is 5.5. So it keeps its phase.", "energies": {"about": "The film's energy over that of its crystal under the same strain, for the area of its two faces, so it's their mean.", "surface_energy_J_per_m2": {"r²SCAN+rVV10": 1.175, "r²SCAN": 0.896, "PBEsol": 0.783, "LDA": 1.068, "one-shot HSE06": 0.636, "PBEsol in Quantum ESPRESSO": 0.804, "spread_as_percent_of_the_main_value": 46}, "the_compound's_usual_phase": "rutile (P4₂/mnm)", "the_film's_energy_over_that_phase's_crystal_meV_per_cation": {"r²SCAN+rVV10": 326.0, "r²SCAN": 232.4, "PBEsol": 192.3, "LDA": 301.3, "one-shot HSE06": 158.3}, "its_own_crystal's_part_of_that_meV_per_cation": {"r²SCAN+rVV10": 8.8, "r²SCAN": -9.4, "PBEsol": -18.9, "LDA": 13.1, "one-shot HSE06": -13.3}}, "r²SCAN+rVV10_stress": {"about": "The film's stress beyond its crystal's, as the mean of its two faces. It's positive where a face would shrink, and x is along the cell's first axis.", "surface_stress_N_per_m": {"xx": -2.8, "yy": -2.8, "xy": -0.01}, "the_crystal's_own_GPa": {"xx": 6.16, "yy": 5.79, "xy": 0.01}}, "levels_eV": {"the_top's_vacuum_over_the_bottom's": {"r²SCAN+rVV10": 0.0, "r²SCAN": 0.0, "PBEsol": 0.0, "LDA": 0.0}, "about_the_edges": "Against the vacuum beside each face. The film's own edges are its last filled and first empty levels, wherever in the film they lie. The crystal's edges are those of the bulk, placed by the mean potential at the middle layers' cations, so they leave out surface states and confinement.", "the_film's_own_edges": {"r²SCAN+rVV10": {"top": {"ionisation_energy": 8.43, "electron_affinity": 5.86}, "bottom": {"ionisation_energy": 8.43, "electron_affinity": 5.86}, "gap": 2.57}, "one-shot HSE06": {"top": {"ionisation_energy": 9.14, "electron_affinity": 5.0}, "bottom": {"ionisation_energy": 9.14, "electron_affinity": 5.0}, "gap": 4.14}}, "the_crystal's_edges": {"r²SCAN+rVV10": {"top": {"ionisation_energy": 8.68, "electron_affinity": 5.87}, "bottom": {"ionisation_energy": 8.68, "electron_affinity": 5.87}, "gap": 2.81}, "one-shot HSE06": {"top": {"ionisation_energy": 9.39, "electron_affinity": 5.05}, "bottom": {"ionisation_energy": 9.39, "electron_affinity": 5.05}, "gap": 4.34}}}, "r²SCAN+rVV10_structure": {"about": "Coordinations are Hoppe's effective ones, with their weighted bond lengths. An anion's charge is Bader's, with its hydrogens'. A face's anions are those down to 1.2 Å under its outer layer of cations. As cut, each layer has cations at more than one height, and the spacings are between the layers' mean heights, not between single planes.", "space_group_within_0.05_A": "Pca2_1", "its_cut_leaves_two_like_faces": true, "the_crystal": {"coordination": 5.6, "bond_A": 1.949, "bader_charge_e": 2.34, "anions": ["16 O on 3 cations at 1.97 Å, -1.17 e"]}, "layers_of_cations_from_the_top": {"coordination": [4.1, 5.1, 5.5, 5.5, 5.1, 4.1], "bond_A": [1.84, 1.914, 1.944, 1.944, 1.914, 1.84], "bader_charge_e": [2.27, 2.31, 2.34, 2.34, 2.31, 2.27]}, "spacings_between_them_A": [2.516, 2.471, 2.516], "their_changes_from_the_crystal's_percent": [13.8, 0.3, -1.5, 0.3, 13.8], "each_face's_anions_and_any_foreign_ones_inside": {"top": ["8 O on 2 cations at 1.82 Å, -1.10 e"], "bottom": ["8 O on 2 cations at 1.82 Å, -1.10 e"]}, "cell_A": [[5.55, 0.0, 0.0], [0.0, 9.35, 0.0], [0.0, 0.0, 30.6]], "fractional_positions": {"O": "0.2627 0.2230 0.7710; 0.7627 0.2770 0.7710; 0.0108 0.0046 0.7232; 0.5103 0.4952 0.7231; 0.3907 0.7759 0.7128; 0.8906 0.7241 0.7128; 0.6437 0.1975 0.6942; 0.1437 0.3021 0.6942; 0.8235 0.5104 0.6535; 0.3231 0.9896 0.6535; 0.0923 0.7694 0.6312; 0.5923 0.7304 0.6311; 0.3444 0.2744 0.6161; 0.8443 0.2258 0.6161; 0.6278 0.0064 0.5947; 0.1278 0.4934 0.5947; 0.1231 0.9892 0.5715; 0.6233 0.5106 0.5714; 0.8569 0.7323 0.5478; 0.3571 0.7678 0.5478; 0.5823 0.2310 0.5347; 0.0824 0.2686 0.5346; 0.3245 0.4908 0.5104; 0.8246 0.0092 0.5104; 0.8246 0.5092 0.4896; 0.3246 0.9908 0.4896; 0.0824 0.7686 0.4654; 0.5823 0.7310 0.4653; 0.3571 0.2678 0.4522; 0.8570 0.2323 0.4522; 0.6233 0.0106 0.4286; 0.1232 0.4892 0.4285; 0.1278 0.9934 0.4053; 0.6278 0.5064 0.4053; 0.8444 0.7257 0.3839; 0.3445 0.7743 0.3839; 0.5923 0.2304 0.3689; 0.0924 0.2694 0.3688; 0.3232 0.4896 0.3465; 0.8235 0.0103 0.3465; 0.1438 0.8021 0.3058; 0.6438 0.6975 0.3058; 0.8908 0.2241 0.2872; 0.3909 0.2759 0.2872; 0.5103 0.9953 0.2769; 0.0108 0.5046 0.2768; 0.7627 0.7770 0.2290; 0.2627 0.7231 0.2290", "Ti": "0.9990 0.1916 0.7387; 0.4989 0.3082 0.7387; 0.1224 0.8515 0.6931; 0.6223 0.6484 0.6931; 0.0333 0.3625 0.6412; 0.5331 0.1375 0.6412; 0.3917 0.8628 0.6040; 0.8919 0.6372 0.6040; 0.8889 0.1204 0.5616; 0.3888 0.3796 0.5616; 0.5627 0.6335 0.5192; 0.0626 0.8666 0.5192; 0.0626 0.3666 0.4808; 0.5627 0.1335 0.4808; 0.3889 0.8796 0.4384; 0.8889 0.6204 0.4384; 0.8919 0.1371 0.3960; 0.3918 0.3628 0.3960; 0.5332 0.6375 0.3588; 0.0334 0.8624 0.3588; 0.6224 0.1484 0.3069; 0.1225 0.3515 0.3069; 0.4989 0.8083 0.2613; 0.9990 0.6916 0.2613"}}, "notes_on_the_results": {"doubts": ["It lies on another cut of the crystal than the one that breaks the fewest bonds, on which it ended higher or left its phase. Like films may lie on either cut, and a difference between them can be mainly due to that."]}, "run_times": ["a search of the faces with the learned potential PET-MAD, 3 runs (72 atoms): 286 to 396 s each on 16 vCPUs (AMD EPYC, Intel Xeon).", "relaxations with the learned potential PET-MAD, 3 runs (72 atoms): 25 to 48 s each on 8 vCPUs (AMD EPYC).", "a film's PBEsol single point in Quantum ESPRESSO (72 atoms): 682 s on 16 vCPUs (Intel Xeon).", "a crystal's PBEsol single point in Quantum ESPRESSO, 2 runs (24 atoms): 135 to 144 s each on 8 vCPUs (AMD EPYC)."]}